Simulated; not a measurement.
{"material": "Hf0.75Zr0.25O2 with La on 12.5% of the cation sites and compensating vacancies on 3.12% of the O sites, stress-free", "series": ["Fluorite oxides with 4 La on cation sites and 2 anion vacancies, in a cell of 32 formula units, stress-free: the host changes", "Hf0.75Zr0.25O2 with 4 X on cation sites and 2 anion vacancies, in a cell of 32 formula units, stress-free: the element X changes", "Hf0.75Zr0.25O2 with 2n La on cation sites and n anion vacancies, in a cell of 32 formula units, stress-free: the number n changes"], "method": "Plane-wave PAW DFT in our DFT code, with static nuclei, in a neutral periodic cell of 32 formula units, Hf21Zr7La4O62. Structures were searched with the learned potential PET-MAD, which also proposed the steps, and relaxed on r²SCAN+rVV10's forces at the k-point (¼, ¼, ¼). Values in r²SCAN, PBEsol and LDA are each relaxed again in that functional, on its own lattice, and HSE06's are single points on the r²SCAN+rVV10 structures. Energies, gaps and charges are taken on four k-points that include Γ, after a search for lower electronic states, which also tries spin in the main method, and in the others if the gap is narrow. A gap is between the last filled and the first empty level there, a defect's included. The smooth cutoff is centred at 570 eV, or 510 eV in HSE06. The cell's edges are free and its angles held, but for the monoclinic phase's own. The polar phase's long axis is a, its polar and spacer layers alternate along b, and its polar axis is c. Space groups are those of the pure oxides. Each phase was tested for a plateau by relaxing its atoms further, towards 0.001 eV/Å, and then its cell if they moved, and any fall of over 0.5 meV per formula unit was kept. The cations are in one fixed quasi-random arrangement. Coordinations are Hoppe's effective ones, with their weighted bond lengths. PET-MAD tried each compensating vacancy or guest anion on each site in turn, separately in each stress-free phase. With several such vacancies that reaches only a few of their arrangements, so a phase's lowest one may lie several to tens of meV per formula unit under the one that is given. The search for the tetragonal phase leans against forms in which Hf and Zr lose their eighth bond, and of two searches for a sevenfold phase, one that keeps it whole is preferred to one that half collapses. Two cells' levels are lined up by the mean electrostatic potential at their O atoms. There is no vibrational, surface or interface energy.", "known_errors": ["The checks against measurements give mean differences, for r²SCAN+rVV10 unless another method is named. Our marks were set beforehand. A value's is in brackets, and changes between compositions or stresses have to be within 50% of their size, with 80% going the right way.", "The polar phase's lattice constants, against measured ones of HfO2 with Ce, Y or Zr and of ZrO2: 0.6% off on 16 values (mark 1%). This met our marks.", "The HSE06 gap, against a film of Hf0.5Zr0.5O2: 6% too high on 1 value (mark 10%). This met our marks.", "The tetragonal phase's energy over the monoclinic's at 0 K, against the heats of that change in hot HfO2 and ZrO2: 28% too high on 2 values (mark 30%); the change is 98% off. This missed our marks.", "Whether the dopants with which one lab found a high remanent polarisation (Y, La, Sr, Ba, Nd, Sm and Er) favour polar over monoclinic HfO2, at 6.25%, more than those with a low one (Al, Ga, In, Mg, Co and Ni): 42 of 42 pairs go the right way. This met our marks. The order within either group wasn't tested.", "Which way HfO2's phases move with more Y, Sr, Ba, Mg or Ce, against experiment: 5 of 6 go the right way. This met our marks. The wrong one is Mg's.", "Other dopants weren't checked, nor the effects of vacancies or strain.", "VASP's r²SCAN+rVV10 differs by 6% on 23 energies (of 36 meV per formula unit on average).", "In undoped crystals, on 33 energies (of 47 meV per formula unit on average), the differences from the RPA are 6% for r²SCAN+rVV10, 33% for r²SCAN, 13% for PBEsol, 35% for LDA and 50% for HSE06.", "A doped cell's stress-free phases are searched twice, the second time harder. So a lower form may remain.", "Another quasi-random arrangement of the dopants changed 84 energies between phases by 24% on average, and 28 meV per formula unit at most."], "doubts": ["Some of these results are doubtful; see the notes after them."], "energy_over_the_polar_phase_meV_per_formula_unit": {"monoclinic (P2₁/c)": {"r²SCAN+rVV10": -2.6, "r²SCAN": -18.4, "PBEsol": -17.7, "LDA": -3.6, "HSE06": -29.8, "methods_agree_on_the_sign": "yes"}, "antipolar orthorhombic (Pbca)": {"r²SCAN+rVV10": -6.1, "r²SCAN": -3.1, "PBEsol": -3.2, "LDA": -5.7, "HSE06": 1.2, "methods_agree_on_the_sign": "too close to tell"}, "tetragonal (P4₂/nmc)": {"r²SCAN+rVV10": -21.6, "r²SCAN": -16.8, "PBEsol": -22.4, "LDA": -34.0, "HSE06": -20.6, "methods_agree_on_the_sign": "yes"}}, "lowest_of_these": {"r²SCAN+rVV10": "tetragonal", "r²SCAN": "monoclinic or tetragonal (within 2 meV)", "PBEsol": "tetragonal", "LDA": "tetragonal", "HSE06": "monoclinic"}, "r²SCAN+rVV10_over_the_polar_phase_in_two_other_quasi_random_arrangements_searched_once_meV_per_formula_unit": [{"monoclinic": -2.7, "antipolar": -32.5, "tetragonal": -68.3}, {"monoclinic": -11.8, "antipolar": -11.3, "tetragonal": -36.4}], "changes": {"from": "Hf0.75Zr0.25O2, stress-free", "the monoclinic (P2₁/c) phase's energy over the polar phase's, in meV per formula unit": {"r²SCAN+rVV10": 38.9, "r²SCAN": 40.3, "PBEsol": 40.9, "LDA": 43.2, "HSE06": 37.7, "methods_agree_on_the_sign": "yes"}, "the antipolar orthorhombic (Pbca) phase's energy over the polar phase's, in meV per formula unit": {"r²SCAN+rVV10": 12.2, "r²SCAN": 11.4, "PBEsol": 12.2, "LDA": 11.6, "HSE06": 13.2, "methods_agree_on_the_sign": "yes"}, "the tetragonal (P4₂/nmc) phase's energy over the polar phase's, in meV per formula unit": {"r²SCAN+rVV10": -89.1, "r²SCAN": -86.2, "PBEsol": -85.2, "LDA": -87.7, "HSE06": -86.2, "methods_agree_on_the_sign": "yes"}, "the polar phase's gap, in eV": {"r²SCAN+rVV10": -0.27, "r²SCAN": -0.23, "PBEsol": -0.3, "LDA": -0.37, "HSE06": -0.28, "methods_agree_on_the_sign": "yes"}, "the polar phase's last filled and first empty levels, in eV": {"HSE06": [0.02, -0.26]}}, "phases": {"polar orthorhombic (Pca2₁)": {"search": "PET-MAD relaxed 219 starts, of which 186 kept this phase, and r²SCAN+rVV10 refined 18.", "r²SCAN+rVV10": {"a_b_c_A": [5.278, 5.101, 5.153], "volume_per_cation_site_A3": 34.68, "by_element": {"La": {"coordination": 7.2, "bond_A": 2.431, "bader_charge_e": 2.15}, "Hf": {"coordination": 6.5, "bond_A": 2.127, "bader_charge_e": 2.72}, "Zr": {"coordination": 6.2, "bond_A": 2.128, "bader_charge_e": 2.67}, "O": {"coordination": 3.2, "bond_A": 2.14, "bader_charge_e": -1.36}}, "mean_anion_shifts_from_fluorite_A": {"tetragonal_along_a": 0.303, "polar_along_c": 0.23, "antipolar_along_c": 0.235}, "rms_shift_from_the_pure_phase_A": 0.3}, "r²SCAN": {"a_b_c_A": [5.297, 5.114, 5.167]}, "PBEsol": {"a_b_c_A": [5.274, 5.098, 5.143]}, "LDA": {"a_b_c_A": [5.223, 5.058, 5.101]}, "gap_eV": {"r²SCAN+rVV10": 4.41, "r²SCAN": 4.44, "PBEsol": 3.82, "LDA": 3.77, "HSE06": 5.54}, "lowest_sites_found": [{"what": "anion vacancy", "bonded_sites": ["Hf", "Hf", "La"], "nearest_dopant_A": 2.0, "nearest_vacancy_A": 5.8}, {"what": "anion vacancy", "bonded_sites": ["Hf", "Hf", "La"], "nearest_dopant_A": 2.2, "nearest_vacancy_A": 5.8}]}, "monoclinic (P2₁/c)": {"search": "PET-MAD relaxed 219 starts, of which 165 kept this phase, and r²SCAN+rVV10 refined 18.", "r²SCAN+rVV10": {"a_b_c_A": [5.331, 5.185, 5.241], "angles_deg": [90.0, 90.0, 98.4], "volume_per_cation_site_A3": 35.83, "by_element": {"La": {"coordination": 6.6, "bond_A": 2.394, "bader_charge_e": 2.15}, "Hf": {"coordination": 6.5, "bond_A": 2.126, "bader_charge_e": 2.71}, "Zr": {"coordination": 6.4, "bond_A": 2.133, "bader_charge_e": 2.67}, "O": {"coordination": 3.3, "bond_A": 2.141, "bader_charge_e": -1.36}}}, "r²SCAN": {"a_b_c_A": [5.361, 5.205, 5.246], "angles_deg": [90.0, 90.0, 98.6]}, "PBEsol": {"a_b_c_A": [5.333, 5.187, 5.233], "angles_deg": [90.0, 90.0, 98.8]}, "LDA": {"a_b_c_A": [5.276, 5.143, 5.195], "angles_deg": [90.0, 90.0, 98.7]}, "gap_eV": {"r²SCAN+rVV10": 4.08, "r²SCAN": 4.11, "PBEsol": 3.61, "LDA": 3.57, "HSE06": 5.17}, "last_filled_and_first_empty_levels'_shifts_from_the_polar_phase_eV": {"HSE06": [-0.02, -0.39]}, "lowest_sites_found": [{"what": "anion vacancy", "bonded_sites": ["Hf", "La", "Zr"], "nearest_dopant_A": 2.1, "nearest_vacancy_A": 5.5}, {"what": "anion vacancy", "bonded_sites": ["Hf", "Hf", "Zr"], "nearest_dopant_A": 3.6, "nearest_vacancy_A": 5.5}]}, "antipolar orthorhombic (Pbca)": {"search": "PET-MAD relaxed 171 starts, of which 171 kept this phase, and r²SCAN+rVV10 refined 18.", "r²SCAN+rVV10": {"a_b_c_A": [5.287, 5.065, 5.15], "volume_per_cation_site_A3": 34.48, "by_element": {"La": {"coordination": 7.0, "bond_A": 2.421, "bader_charge_e": 2.15}, "Hf": {"coordination": 6.5, "bond_A": 2.125, "bader_charge_e": 2.71}, "Zr": {"coordination": 6.6, "bond_A": 2.153, "bader_charge_e": 2.68}, "O": {"coordination": 3.2, "bond_A": 2.143, "bader_charge_e": -1.36}}}, "r²SCAN": {"a_b_c_A": [5.299, 5.082, 5.165]}, "PBEsol": {"a_b_c_A": [5.277, 5.065, 5.143]}, "LDA": {"a_b_c_A": [5.233, 5.022, 5.099]}, "gap_eV": {"r²SCAN+rVV10": 4.34, "r²SCAN": 4.34, "PBEsol": 3.84, "LDA": 3.83, "HSE06": 5.47}, "last_filled_and_first_empty_levels'_shifts_from_the_polar_phase_eV": {"HSE06": [-0.07, -0.14]}, "lowest_sites_found": [{"what": "anion vacancy", "bonded_sites": ["Hf", "Hf", "La"], "nearest_dopant_A": 2.0, "nearest_vacancy_A": 6.6}, {"what": "anion vacancy", "bonded_sites": ["Hf", "Hf", "La"], "nearest_dopant_A": 2.0, "nearest_vacancy_A": 6.6}]}, "tetragonal (P4₂/nmc)": {"search": "PET-MAD relaxed 275 starts, of which 200 kept this phase, and r²SCAN+rVV10 refined 18.", "r²SCAN+rVV10": {"a_b_c_A": [5.161, 5.166, 5.146], "volume_per_cation_site_A3": 34.31, "by_element": {"La": {"coordination": 7.7, "bond_A": 2.445, "bader_charge_e": 2.15}, "Hf": {"coordination": 6.6, "bond_A": 2.138, "bader_charge_e": 2.73}, "Zr": {"coordination": 6.8, "bond_A": 2.158, "bader_charge_e": 2.69}, "O": {"coordination": 3.3, "bond_A": 2.159, "bader_charge_e": -1.37}}, "rms_shift_from_the_pure_phase_A": 0.38, "share_of_Hf_and_Zr_with_eight_bonds_of_those_that_vacancies_allow": 0.48}, "r²SCAN": {"a_b_c_A": [5.177, 5.182, 5.162]}, "PBEsol": {"a_b_c_A": [5.151, 5.157, 5.14]}, "LDA": {"a_b_c_A": [5.105, 5.113, 5.094]}, "gap_eV": {"r²SCAN+rVV10": 4.48, "r²SCAN": 4.5, "PBEsol": 4.0, "LDA": 3.99, "HSE06": 5.64}, "last_filled_and_first_empty_levels'_shifts_from_the_polar_phase_eV": {"HSE06": [-0.05, 0.04]}, "note": "It's nearer to the cubic phase than to the tetragonal one, and that shift is from the cubic one.", "lowest_sites_found": [{"what": "anion vacancy", "bonded_sites": ["Hf", "Hf", "Zr", "Zr"], "nearest_dopant_A": 4.3, "nearest_vacancy_A": 6.3}, {"what": "anion vacancy", "bonded_sites": ["Hf", "Hf", "Hf", "Hf"], "nearest_dopant_A": 4.3, "nearest_vacancy_A": 6.3}]}, "non-polar orthorhombic (Pbcn)": {"search": "PET-MAD relaxed 355 starts, of which 129 kept this phase, and r²SCAN+rVV10 refined 15.", "not_found": "In r²SCAN+rVV10 it relaxed to a structure nearer to the polar phase. It ended 0.21 Å rms from the pure polar phase, with 1 atom over 0.7 Å from its sites, and 20% of the way to the tetragonal phase. That end lies at +12.7 meV per formula unit from the polar phase."}}, "r²SCAN+rVV10_structure_of_the_polar_phase": {"cell_A": [[10.556, 0.0, 0.0], [0.0, 10.202, 0.0], [0.0, 0.0, 10.306]], "fractional_positions": {"La": "0.0099 0.0015 0.0098; 0.2438 0.4922 0.2433; 0.4982 0.4851 0.5037; 0.5034 0.7691 0.7480", "Hf": "0.0065 0.0114 0.4952; 0.9802 0.2484 0.7473; 0.0155 0.5117 0.5017; 0.9850 0.7404 0.2543; 0.2233 0.0098 0.7400; 0.2621 0.2334 0.9853; 0.2583 0.2381 0.4978; 0.2399 0.5206 0.7402; 0.2623 0.7469 0.4969; 0.5135 0.0135 0.0097; 0.5120 0.2404 0.2567; 0.4782 0.2240 0.7549; 0.5117 0.5105 0.9863; 0.4842 0.7434 0.2484; 0.7375 0.0040 0.2560; 0.7555 0.9918 0.7722; 0.7605 0.2483 0.9978; 0.7617 0.2503 0.5024; 0.7567 0.5131 0.7599; 0.7642 0.7400 0.9994; 0.7617 0.7344 0.4942", "Zr": "0.9754 0.2495 0.2546; 0.0157 0.5107 0.0045; 0.9875 0.7428 0.7458; 0.2324 0.0116 0.2593; 0.2672 0.7421 0.9969; 0.5055 0.0056 0.4936; 0.7303 0.5154 0.2439", "O": "0.1486 0.1615 0.1337; 0.1105 0.1523 0.3772; 0.1200 0.1494 0.6207; 0.1254 0.1615 0.8656; 0.0431 0.4174 0.1868; 0.1690 0.4068 0.4537; 0.0746 0.4137 0.6931; 0.1930 0.4154 0.9809; 0.1209 0.6684 0.1179; 0.1088 0.6480 0.3799; 0.1327 0.6508 0.6227; 0.1176 0.6355 0.8688; 0.0662 0.9163 0.2145; 0.1793 0.9210 0.4398; 0.0518 0.9168 0.6727; 0.1794 0.8936 0.9007; 0.3935 0.1476 0.1208; 0.3694 0.1041 0.3747; 0.3700 0.1154 0.6211; 0.3650 0.0930 0.8711; 0.3840 0.3419 0.3637; 0.3389 0.3579 0.6591; 0.4220 0.3431 0.9086; 0.3932 0.6198 0.1138; 0.3617 0.6293 0.3682; 0.3665 0.6202 0.6243; 0.3674 0.6049 0.8728; 0.3166 0.8547 0.1783; 0.4328 0.8428 0.4283; 0.3171 0.8641 0.6592; 0.4267 0.8500 0.9479; 0.6430 0.1396 0.1306; 0.6178 0.1334 0.3887; 0.5969 0.2828 0.6164; 0.6153 0.1429 0.8814; 0.5435 0.4034 0.1516; 0.6628 0.3755 0.3771; 0.6707 0.3997 0.9029; 0.6315 0.6451 0.1221; 0.6190 0.6473 0.3688; 0.6502 0.6072 0.6255; 0.6315 0.6364 0.8800; 0.5661 0.9161 0.1845; 0.6777 0.8995 0.4241; 0.5851 0.9931 0.6739; 0.6638 0.9014 0.9273; 0.8762 0.1259 0.1366; 0.8614 0.1091 0.3804; 0.8655 0.1078 0.6268; 0.8619 0.1261 0.8737; 0.8068 0.3582 0.1576; 0.9170 0.3495 0.4279; 0.8267 0.3538 0.6670; 0.9278 0.3537 0.9183; 0.8797 0.6171 0.1229; 0.8633 0.6030 0.3731; 0.8931 0.6108 0.6264; 0.8744 0.6126 0.8781; 0.8257 0.8552 0.1605; 0.9232 0.8418 0.4285; 0.7927 0.8294 0.6695; 0.8944 0.8558 0.8887"}}, "notes_on_the_results": {"doubts": ["The cell that is listed as tetragonal is so only on average. It has distorted with the cell's own period, and only 48% of the Hf and Zr that could have eight bonds keep them. An undistorted tetragonal phase would lie higher."]}, "run_times": ["one phase's search with PET-MAD, and its r²SCAN+rVV10 relaxations in our DFT code, 20 runs (94 atoms): 654 to 9,647 s each on 8 vCPUs (AMD EPYC 9755, Intel Xeon).", "tighter r²SCAN+rVV10 relaxations of the phases in our DFT code, 12 runs (94 atoms): 66 to 124 s each on 8 vCPUs (AMD EPYC 9755).", "r²SCAN+rVV10 single points in our DFT code, with a search for lower electronic states and Bader charges (94 atoms): 1,639 s on 8 vCPUs (AMD EPYC 9755).", "the phases, bands and saddle relaxed again in r²SCAN, in our DFT code, with steps from PET-MAD (94 atoms): 2,002 s on 8 vCPUs (AMD EPYC 9755).", "tighter r²SCAN relaxations of the phases in our DFT code (94 atoms): 331 s on 8 vCPUs (AMD EPYC 9755).", "r²SCAN single points in our DFT code, with a search for lower electronic states (94 atoms): 633 s on 8 vCPUs (AMD EPYC 9755).", "the phases, bands and saddle relaxed again in PBEsol, in our DFT code, with steps from PET-MAD (94 atoms): 2,112 s on 8 vCPUs (AMD EPYC 9755).", "tighter PBEsol relaxations of the phases in our DFT code (94 atoms): 219 s on 8 vCPUs (AMD EPYC 9755).", "PBEsol single points in our DFT code, with a search for lower electronic states (94 atoms): 185 s on 8 vCPUs (AMD EPYC 9755).", "the phases, bands and saddle relaxed again in LDA, in our DFT code, with steps from PET-MAD (94 atoms): 1,980 s on 8 vCPUs (AMD EPYC 9755).", "tighter LDA relaxations of the phases in our DFT code (94 atoms): 209 s on 8 vCPUs (AMD EPYC 9755).", "LDA single points in our DFT code, with a search for lower electronic states (94 atoms): 177 s on 8 vCPUs (AMD EPYC 9755).", "HSE06 single points in our DFT code, with a search for lower electronic states, 2 runs (94 atoms): 16 to 65 s each on one H100.", "r²SCAN+rVV10 single points in our DFT code, with a search for lower electronic states, 2 runs (94 atoms): 258 to 286 s each on 8 vCPUs (AMD EPYC 9755)."]}